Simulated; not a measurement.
{"formula": "Na2Cd3Si3O10", "space_group": "C2/c", "property": "spin–orbit splittings at the band edges", "method": {"name": "r²SCAN with spin–orbit coupling", "program": "dft", "known_error": "In our tests on 11 semiconductors with no atom heavier than tellurium, r²SCAN's split-off energies were typically 5% under the measured ones (in Carrier and Wei, arXiv:cond-mat/0403409), while its gaps are usually too narrow, and its spin splittings have had only one test against measurement (Sakano et al., arXiv:1205.3005)."}, "notes": ["The bands, and so the gap, were made self-consistent with spin–orbit coupling, with no atom moved.", "The crystal has an inversion, which with time reversal keeps every level twofold, so no band's spins are split.", "Coordinates of k are in the reciprocal axes of the conventional cell.", "The remaining notes are on the crystal's structure and ground state.", "The gap in r²SCAN is typically 20 to 30% too narrow, by our tests."], "structure": {"cell": {"a": 16.522, "b": 5.11, "c": 10.98, "beta": 93.81}, "sites": [["Na", "8f", 0.0465, 0.2385, 0.9676], ["Cd", "4c", 0.25, 0.25, 0], ["Cd", "8f", 0.1577, 0.2148, 0.7063], ["Si", "4e", 0, 0.185, 0.25], ["Si", "8f", 0.1506, 0.3091, 0.3991], ["O", "8f", 0.0461, 0.0165, 0.1518], ["O", "8f", 0.0625, 0.3923, 0.3263], ["O", "8f", 0.1475, 0.4415, 0.5332], ["O", "8f", 0.1569, 0.0061, 0.8966], ["O", "8f", 0.2206, 0.4656, 0.3293]], "relaxed_in": "r²SCAN", "starting_structure": "a measured one from the Crystallography Open Database"}, "values": {"r²SCAN_gap_without_the_coupling_eV": 3.16, "r²SCAN_gap_with_the_coupling_eV": 3.16, "valence_top_at": "zone-boundary point k = (1, 0, 0)", "conduction_bottom_at": "Γ", "valence_spin_splitting_meV": 0, "valence_spin_splitting_coefficient_α_eV_Å": 0, "conduction_spin_splitting_meV": 0, "conduction_spin_splitting_coefficient_α_eV_Å": 0}, "ground_state": {"method": "r²SCAN", "program": "dft", "energy_above_hull_meV_per_atom": 0, "magnetic_order": "none"}, "notes_on_the_results": {"notes": ["Without the coupling, neither edge is a threefold level that lies clear of the other bands, so no split-off energy is given."]}, "run_times": {"this_property": ["r²SCAN+SOC single point with band energies (36 atoms, 24 k-points, with a search for the band edges over many further k-points): 31 s on 16 vCPUs (AMD EPYC)."]}}